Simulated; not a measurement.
{"formula": "LiPbMgCl5", "space_group": "C2/c", "property": "electric field gradients and quadrupole couplings", "method": {"name": "r²SCAN+rVV10", "program": "dft", "known_error": "In our tests on 74 crystals, 83 quadrupole couplings of various elements lay typically 10% from the measured ones, and within 25% four times in five, though small ones can be far off."}, "notes": ["The gradients are for atoms at rest. Vzz is the tensor's principal value of largest size. A coupling is the size of eQVzz/h, for the isotope's tabulated quadrupole moment Q (Stone, IAEA, INDC(NDS)-0833, 2021). A site's number counts its element's sites in the structure's order.", "Spin–orbit coupling is left out, which can move the gradients at and beside Pb. In our tests it moved some heavy elements' by next to nothing, and Bi's in Bi₂Se₃ by over half.", "We haven't compared a gradient at Pb with measurement, so the known error doesn't cover it.", "The remaining notes are on the crystal's structure and ground state.", "Without spin–orbit coupling, the gap in r²SCAN+rVV10 of a halide of Tl or Pb is typically about 10% too narrow.", "With spin–orbit coupling a gap in r²SCAN+rVV10 is usually too narrow, so it needn't be nearer the real one than the gap without."], "caution": "Some of these results are doubtful; see the notes after them.", "values": {"sites": {"Li": {"Vzz_1e21_V_per_m2": 0.038, "asymmetry": 0.5, "isotope": "7Li", "quadrupole_coupling_size_MHz": 0.037, "highest_NQR_line_MHz": 0.019}, "Pb": {"Vzz_1e21_V_per_m2": 29.2, "asymmetry": 0.31}, "Mg": {"Vzz_1e21_V_per_m2": -0.67, "asymmetry": 0.82, "isotope": "25Mg", "quadrupole_coupling_size_MHz": 3.2, "highest_NQR_line_MHz": 0.872}, "Cl1": {"Vzz_1e21_V_per_m2": -8.16, "asymmetry": 0.08, "Vzz_axis": "at 82° to its shortest bond (to Mg)", "isotope": "35Cl", "quadrupole_coupling_size_MHz": 16.1, "highest_NQR_line_MHz": 8.07}, "Cl2": {"Vzz_1e21_V_per_m2": -4.56, "asymmetry": 0.37, "Vzz_axis": "at 48° to its shortest bond (to Li)", "isotope": "35Cl", "quadrupole_coupling_size_MHz": 9.01, "highest_NQR_line_MHz": 4.61}, "Cl3": {"Vzz_1e21_V_per_m2": -3.88, "asymmetry": 0.4, "Vzz_axis": "at 35° to its shortest bond (to Li)", "isotope": "35Cl", "quadrupole_coupling_size_MHz": 7.67, "highest_NQR_line_MHz": 3.94}}}, "structure": {"cell": {"a": 8.046, "b": 11.19, "c": 8.887, "beta": 110.38}, "sites": [["Li", "4e", 0, 0.3195, 0.25], ["Pb", "4e", 0, 0.6454, 0.25], ["Mg", "4a", 0, 0, 0], ["Cl", "4e", 0, 0.9098, 0.25], ["Cl", "8f", 0.1239, 0.1973, 0.1153], ["Cl", "8f", 0.1807, 0.4395, 0.4548]], "relaxed_in": "r²SCAN+rVV10", "starting_structure": "a calculated one from the Alexandria database"}, "ground_state": {"method": "r²SCAN+rVV10", "program": "dft", "energy_above_hull_meV_per_atom": 60, "magnetic_order": "none"}, "notes_on_the_results": {"notes": ["By Löwdin's projections, Cl1's p orbital along the axis of Vzz holds 1.97 electrons, and the two across it 1.86 each on average; Cl2's p orbital along the axis of Vzz holds 1.93 electrons, and the two across it 1.86 each on average; Cl3's p orbital along the axis of Vzz holds 1.93 electrons, and the two across it 1.86 each on average. These counts move charge from anions to cations, so they compare only between sites with like neighbours, and to about 0.03 electron. In our tests an imbalance of under 0.2 electron followed the gradient poorly.", "Where the asymmetry is near 1, Vzz's sign and axis say little."]}, "run_times": {"this_property": ["r²SCAN+rVV10 single point with electric field gradients (16 atoms, 120 k-points): 17 s on 16 vCPUs (Intel Xeon).", "r²SCAN+rVV10 single point (16 atoms, 120 k-points): 24 s on 16 vCPUs (Intel Xeon).", "Together these used 11 vCPU-minutes."]}}